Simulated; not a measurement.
{"formula": "YZnInS3", "space_group": "Cmcm", "property": "spin–orbit splittings at the band edges", "method": {"name": "r²SCAN with spin–orbit coupling", "program": "dft", "known_error": "In our tests on 11 semiconductors with no atom heavier than tellurium, r²SCAN's split-off energies were typically 5% under the measured ones (in Carrier and Wei, arXiv:cond-mat/0403409), while its gaps are usually too narrow, and its spin splittings have had only one test against measurement (Sakano et al., arXiv:1205.3005)."}, "notes": ["The bands, and so the gap, were made self-consistent with spin–orbit coupling, with no atom moved.", "The crystal has an inversion, which with time reversal keeps every level twofold, so no band's spins are split.", "Coordinates of k are in the reciprocal axes of the conventional cell.", "The remaining notes are on the crystal's structure and ground state.", "The gap in r²SCAN is typically 20 to 30% too narrow, by our tests."], "structure": {"cell": {"a": 3.947, "b": 14.125, "c": 10.552}, "sites": [["Y", "4a", 0, 0, 0], ["Zn", "4c", 0, 0.4625, 0.25], ["In", "4c", 0, 0.7491, 0.25], ["S", "4c", 0, 0.0611, 0.25], ["S", "8f", 0, 0.3751, 0.0658]], "relaxed_in": "r²SCAN", "starting_structure": "a calculated one from the Open Quantum Materials Database"}, "values": {"r²SCAN_gap_without_the_coupling_eV": 2.2, "r²SCAN_gap_with_the_coupling_eV": 2.18, "valence_top_at": "zone-boundary point k = (0, 1, 0)", "conduction_bottom_at": "near k = (0.5, 0.5, 0.46)", "valence_spin_splitting_meV": 0, "valence_spin_splitting_coefficient_α_eV_Å": 0, "conduction_spin_splitting_meV": 0, "conduction_spin_splitting_coefficient_α_eV_Å": 0}, "ground_state": {"method": "r²SCAN", "program": "dft", "energy_above_hull_meV_per_atom": 96, "magnetic_order": "none"}, "notes_on_the_results": {"notes": ["Without the coupling, neither edge is a threefold level that lies clear of the other bands, so no split-off energy is given."]}, "run_times": {"this_property": ["r²SCAN+SOC single point with band energies (12 atoms, 48 k-points, with a search for the band edges over many further k-points): 19 s on 16 vCPUs (AMD EPYC)."]}}